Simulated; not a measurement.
{"formula": "Ba3Lu2OsO9", "space_group": "P-3m1", "property": "Mössbauer parameters", "of": {"nucleus": "189Os"}, "method": {"name": "r²SCAN", "program": "dft", "known_error": "These runs use the DFT code's usual PAW data, as the ground state did."}, "notes": ["The parameters are for atoms at rest. Velocities are for the γ ray of 36.2 keV. The coupling is eQVzz, for the ground level's tabulated quadrupole moment Q of +860 mb (Stone, IAEA, INDC(NDS)-0833, 2021).", "The hyperfine field rests on the calculated magnetic order, leaves out its orbital and dipolar parts, which can be as large, and isn't given as a value. It has hardly been tested at this nucleus, and may be several times off.", "The isomer shift is against a source of ¹⁸⁹Ir, from the density at the nucleus by a straight line that is fitted to the measured shifts of 5 sites. So few sites, none of them in an alloy, make the known error itself unsure, and three of them are complex ions, which we calculated in salts of our own choice. We haven't compared this nucleus's calculated couplings with measured ones.", "Spin–orbit coupling is left out, which can move the gradients at and beside Lu and Os. In our tests it moved some heavy elements' by next to nothing, and Bi's in Bi₂Se₃ by over half.", "The gradients are those of the magnetic state, whose order, uneven filling of the orbitals or slight distortion can give a site a gradient or an asymmetry that the structure's symmetry forbids.", "The gradient at Os depends on how its open d shell is filled, which spin–orbit coupling, left out here, can change. In our tests on four salts of Fe with nearly degenerate d orbitals, the splittings were mostly 1.6 to 3 times too large.", "The remaining notes are on the crystal's structure and ground state.", "Without a U, r²SCAN can turn an insulating oxide or halide with moments into a metal.", "The magnetic orders were compared without spin–orbit coupling, which is strong on Os, and can change which is lowest.", "r²SCAN can give a metal moments that are too large, or that the real one lacks, and can choose the wrong order."], "caution": "The crystal's structure or ground state is in some doubt; see the notes after the results.", "values": {"sites": {"Os": {"isomer_shift_mm_per_s": -0.91, "quadrupole_coupling_mm_per_s": -2.53, "Vzz_1e21_V_per_m2": -3.56, "asymmetry": 0, "Vzz_axis": "along c", "contact_hyperfine_field_T": null}}}, "structure": {"cell": {"a": 5.948, "c": 7.269}, "sites": [["Ba", "1a", 0, 0, 0], ["Ba", "2d", "1/3", "2/3", 0.3192], ["Lu", "2d", "1/3", "2/3", 0.8315], ["Os", "1b", 0, 0, 0.5], ["O", "3e", 0.5, 0, 0], ["O", "6i", 0.154, 0.846, 0.6506]], "relaxed_in": "r²SCAN", "starting_structure": "a guess, made by putting other elements into another crystal's structure, and relaxing or resizing it with learned potentials"}, "ground_state": {"method": "r²SCAN", "program": "dft", "energy_above_hull_meV_per_atom": 0, "magnetic_order": "ferromagnetic", "kind_of_order_is_decided_in_this_method": false}, "notes_on_the_results": {"notes": ["At Os the calculation gives a contact hyperfine field of −75.7 T, counted as positive along the crystal's net spin moment.", "By Löwdin's projections in the DFT code, Os's d orbitals hold 5.59 electrons, and dxy + dx²−y² − (dxz + dyz)/2 − dz² is −0.08, with z along the axis of Vzz. These counts move charge from anions to cations, so they compare only between sites with like neighbours, and to about 0.03 electron. A positive imbalance makes Vzz more positive, but uneven p orbitals, which aren't counted, often outweigh it.", "The remaining notes are on the crystal's structure and ground state.", "The magnetic order is undecided, since the lowest states are too close to rank with confidence.", "The Os ions lie on a symmetry axis and, by a rough count from the net moment, may have their d level partly filled. Uniform strains that split it led to no clearly lower state, but no run started from a Jahn–Teller distortion that alternates from ion to ion. So r²SCAN could have missed a gap that needs such a distortion, or an order of the orbitals or charges.", "The ground state's Fermi level lies about 0.2 eV below a gap of about 0.5 eV, with 1 hole between them for every 15 atoms.", "Spin–orbit coupling takes the ground state's density of states at the Fermi level from 0.40 to 0.26 per eV per atom."]}, "run_times": {"this_property": ["r²SCAN single point with electric field gradients (15 atoms, 972 k-points, spin-polarised): 42 s on 16 vCPUs (Intel Xeon).", "r²SCAN single point with electric field gradients on a coarser k-mesh as a check (15 atoms, 525 k-points, spin-polarised): 3.3 min on 4 vCPUs (Intel Xeon).", "r²SCAN single point (15 atoms, 576 k-points, spin-polarised): 57 s on 16 vCPUs (Intel Xeon).", "Together these used 40 vCPU-minutes."]}}